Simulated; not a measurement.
{"formula": "Mg2Si2As3P", "space_group": "C2", "property": "quasiparticle band gap", "method": {"name": "G₀W₀ from r²SCAN, without phonons or spin–orbit coupling, but for the values that name the coupling", "program": "dft", "known_error": "In our tests on 44 semiconductors without heavy atoms, none an oxide, G₀W₀ from r²SCAN missed the measured band gap by 0.15 eV on average, and was more often too wide."}, "notes": ["Those differ slightly, which adds to the error of any difference between the runs, and can by itself fail a check.", "For the gap with spin–orbit coupling, each band edge is moved as the coupling moves it in r²SCAN.", "The DFT code gives the quasiparticle levels, and our own scripts extrapolate them in plane waves and k-points and interpolate them onto a denser mesh of k-points."], "values": {"band_gap_eV": 2.14, "gap_type": "direct", "valence_top_at": "Γ", "conduction_bottom_at": "Γ", "least_direct_gap_eV": 2.14, "numerical_error_eV": 0.06, "quasiparticle_weight_at_valence_top": 0.77, "quasiparticle_weight_at_conduction_bottom": 0.79, "gap_between_the_same_states_in_r²SCAN_eV": 1.53, "gap_between_the_same_states_with_bare_exchange_eV": 6.5, "band_gap_with_spin_orbit_eV": 2.11, "least_direct_gap_with_spin_orbit_eV": 2.11}, "structure": {"cell": {"a": 12.021, "b": 5.885, "c": 5.848, "beta": 118.53}, "sites": [["Mg", "4c", 0.1212, 0, 0.8647], ["Si", "4c", 0.123, 0.4879, 0.3784], ["As", "2a", 0, 0.7034, 0], ["As", "4c", 0.2501, 0.7409, 0.7149], ["P", "2b", 0, 0.2853, 0.5]], "relaxed_in": "r²SCAN", "starting_structure": "a calculated one from the Open Quantum Materials Database"}, "ground_state": {"method": "r²SCAN", "program": "dft", "energy_above_hull_meV_per_atom": 2, "band_gap_eV": 1.53, "magnetic_order": "none"}, "notes_on_the_results": {"notes": ["On 64 k-points, with the screening and the empty bands cut off at 100 eV, G₀W₀'s gap is an unconverged 1.90 eV. Extrapolating the mesh, from 32 and 64 points, changes that by +0.01 eV. Extrapolating the basis, by runs with harder PAW files and cutoffs of up to 260 eV on a coarser mesh, and by a remainder that is fitted to higher cutoffs in small cells, changes it by +0.23 eV. The numerical error is about ±0.06 eV, mostly from the basis."]}, "run_times": {"this_property": ["G₀W₀@r²SCAN quasiparticle energies with their ground state, 3 runs (8 atoms, 452 bands, 100 eV screening cutoff): from 6 s (4 k-points) to 34 s (32 k-points) on 4 vCPUs (AMD EPYC), summing to 55 s.", "G₀W₀@r²SCAN quasiparticle energies with their ground state (8 atoms, 4×4×4 k-mesh, 452 bands, 100 eV screening cutoff): 63 s on 16 vCPUs (Intel Xeon).", "G₀W₀@r²SCAN quasiparticle energies with their ground state, 2 runs (8 atoms, 4 k-points): 28 s (483 bands, 105 eV screening cutoff) and 76 s (914 bands, 165 eV screening cutoff) on 4 vCPUs (AMD EPYC).", "G₀W₀@r²SCAN quasiparticle energies with their ground state (8 atoms, 4 k-points, 1,769 bands, 260 eV screening cutoff): 3.8 min on 16 vCPUs (Intel Xeon).", "r²SCAN single point with band energies, 2 runs (8 atoms, 60 k-points): 6 s (bands at 10 k-points) and 13 s (bands at 8 k-points) on 4 vCPUs.", "r²SCAN+SOC single point with band energies (8 atoms, 60 k-points, with a search for the band edges over many further k-points): 13 s on 16 vCPUs (AMD EPYC).", "Together these used 93 vCPU-minutes."]}}